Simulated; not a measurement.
{"formula": "Y8AuTe4Se3", "space_group": "R-3m", "property": "optical response and colour of a metal", "method": {"name": "r²SCAN+rVV10", "program": "dft", "known_error": "In our tests on 21 metals, its reflectance near 633 nm missed the measured one by 4 percentage points in the median, but by 19 to 28 in copper, TiN and AuAl₂, and in an earlier test by 38 in VN."}, "notes": ["The spectrum is that of independent particles, without local fields or spin–orbit coupling. The free electrons' damping isn't calculated, but taken as 0.1 eV. The transitions between bands are smeared by 0.1 eV, and their lifetimes, which would smooth peaks and dips, are left out.", "A reflectance is a flat surface's at normal incidence, and the colour is that of its mirror reflection in daylight. They and ε are means over polarisations. The film is free-standing and has that mean ε, and the sunlight is AM1.5G. The sphere is far smaller than the wavelength, and a value for a range is a mean over photon energy. The dip is the lowest clear local minimum from 390 to 750 nm, and its place is only rough.", "The lowest plasmon is taken as the first energy at which ε₁ rises through zero with an ε₂ under 2, or under 5 if that zero is sharp. The strongest peak of energy loss can lie far higher. Over 8 eV ε₁ often grazes zero, so the plasmon can be many eV wide, and another zero could have counted. Its energy hasn't been tested against measurement."], "structure": {"cell": {"a": 8.407, "c": 21.015}, "sites": [["Y", "6c", 0, 0, 0.259], ["Y", "18h", 0.1617, 0.8383, 0.0739], ["Au", "3a", 0, 0, 0], ["Te", "3b", 0, 0, 0.5], ["Te", "9d", 0.5, 0, 0.5], ["Se", "9e", 0.5, 0, 0]], "relaxed_in": "r²SCAN+rVV10", "starting_structure": "a calculated one from the Alexandria database"}, "values": {"unscreened_plasma_energy_of_free_electrons_eV": 2.73, "least_unscreened_plasma_energy_over_polarisations_eV": 2.35, "polarisation_of_plasmon_and_onset": "across c", "lowest_plasmon_eV": 15.77, "interband_onset_eV": null, "reflectance_percent": {"450 nm": 23, "550 nm": 30, "633 nm": 37, "650 nm": 38}, "permittivity_at_633_nm": {"ε1": 0.14, "ε2": 7.1}, "dip_in_reflectance": {"wavelength_nm": 400, "reflectance_percent": 21}, "interband_ε2": {"0.5 eV": 32, "0.75 eV": 36, "1 eV": 22, "1.25 eV": 13, "1.5 eV": 9.0, "2 eV": 6.8, "3 eV": 4.2, "5 eV": 8.1}, "colour_CIELAB": {"L*": 62, "a*": 4, "b*": 11, "C*": 12}, "sunlight_absorbed_by_an_opaque_piece_percent": 56, "daylight_through_a_10_nm_film_percent": 56, "width_of_hyperbolic_range_eV": 0.0, "absorption_of_a_small_sphere_in_water_um2_per_um3": {"400 to 700 nm": 23, "700 to 1350 nm": 12}, "mean_interband_ε2_from_800_to_2500_nm": 22}, "ground_state": {"method": "r²SCAN+rVV10", "program": "dft", "energy_above_hull_meV_per_atom": 19, "magnetic_order": "none"}, "notes_on_the_results": {"notes": ["The free electrons' plasma energy is 2.73 eV (2.9 across c and 2.4 along c). The plasmon is given for light polarised across c, where the crystal conducts best. That polarisation's ε₁ first rises through zero at 2.04 eV, but with an ε₂ of 6.2 that is too damped to count as a plasmon. The lowest zero that is sharp, or has little loss, is the plasmon at 15.77 eV.", "Up to 8 eV, the mean ε₂ of the transitions between bands has a local peak of 8.8 at 5.9 eV. For light polarised across c, the ε₂ of the transitions between bands is already over 1 at 0.3 eV, the lowest energy that is looked at, so no onset is given. A clear window, in which it stays under 1 just above the plasmon, is looked for only where the plasmon lies under 5 eV.", "At 633 nm, by axis, ε is −0.49 + 6.8i across c and 1.4 + 7.8i along c. Depending on the polarisation, it reflects 37% across c and 35% along c, a contrast of 3 points by the unrounded values.", "Between 0.5 and 5 eV, a small sphere of it in water absorbs with its most prominent peak at 2.28 eV, where its cross-section for each volume is 25 μm² per μm³ and ε is 1.3 + 5.4i. By 5 eV that cross-section has risen further, to 38. The sphere's plasmon needs ε₁ near −3.5 and a small ε₂.", "From 1.65 eV to 2.03 eV, ε₁ is negative for one polarisation and positive for another, and that is the widest of several such stretches. But to count as hyperbolic it has to be larger in size than ε₂ in both, and no such range is 0.05 eV wide. Within that stretch it comes nearest at 1.89 eV, where ε is −0.72 + 7.5i across c and 0.82 + 7.7i along c."]}, "run_times": {"this_property": ["r²SCAN+rVV10 single point with independent-particle optics (16 atoms, 5×5×5 k-mesh, 268 bands, k·p interpolation between the k-points): 74 s on 16 vCPUs (Intel Xeon)."]}}